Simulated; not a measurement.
{"material": "amorphous Hf₀.₇Ta₀.₃O₂.₁₅ on monolayer MoSe₂", "family": "amorphous insulators on monolayer channels", "design": {"channel": "MoSe2", "host": "Hf", "guest": "Ta", "share": 0.3, "nitrogen": 0}, "what": "one periodic stack of amorphous Hf₀.₇Ta₀.₃O₂.₁₅ and monolayer MoSe₂, with two interfaces", "formula": "Hf28Mo12Ta12H8O90Se24", "method": "A stack is periodic, with one perfect trigonal prismatic sheet of 12 formula units between the two faces of a film of the insulator. The film was melted and quenched alone by the learned potential PET-MAD, with every mass set to 25 u, and four hydrogens on each face, which extra anions balance (two H₂O in an oxide). Restraints kept it within 21 Å, the anions apart, and each hydrogen on an anion near its face. That potential, with D3's dispersion, laid the sheet on the film and set the stack's height. Then r²SCAN+rVV10 relaxed its atoms for up to about eight steps at Γ, and r²SCAN at one other k-point lined up the sheet and the film's middle by the potentials at their atoms. The insulator's edges are medians over 6 cells of the glass alone, which PET-MAD quenched and r²SCAN relaxed. They are from PBE0 with 1/ε∞ of exact exchange, in one snapshot of PET-MAD's zero-point and 300 K vibrations. The sheet is cut from the 2H crystal, as r²SCAN+rVV10 relaxes that. Its edges are the free sheet's in HSE06, each moved as spin–orbit coupling moves r²SCAN's. The code is our DFT code, but for the crystal, the spin–orbit shifts and the glass's ε∞, which are VASP's.", "check_against_measurements": {"summary": "This method failed its check, against 20 barriers for holes by photoemission on MoS₂ and WS₂ of one or more layers. A change of insulator was 1.31 eV off (root mean square), where 0.5 was allowed and predicting no change gives 1.28. The values were 1.0 eV off, and the worst, one each of TiO₂ and ZnO, 2.5 eV. Three changes of channel on silica were 0.95 eV off, against 0.57. Six conduction edges by internal photoemission were from 0.4 eV too low to 1.4 eV too high. These figures are from before hydrogen was tethered to the anions in the melt. The channel's gap, which the barrier for electrons subtracts, is unchecked, as are the density, the permittivity and the bonds.", "properties": {}}, "caveats": ["The barriers rest on the dipoles of the film's faces, which the potential and the assumed amount of hydrogen set, and the standard errors leave that out. The potential feels no long-range field, and nothing keeps a film unpolarised. So a stack's barriers are for the film's middle, between faces whose own can differ by 2 eV. An insulator that is grown on a sheet may meet it quite differently, and its screening of the sheet's gap isn't included.", "A stack has a gap if r²SCAN gives it over 0.3 eV at its one k-point. The others are averaged in, and the mean is unsound if they are the majority.", "By our own rule, a cell is partly crystallised if its cations' strongest Bragg peak is over half a perfect crystal's. Glassy ones have 0.15 to 0.4 of it, and some lie between.", "The hybrid's gaps of these glasses can miss those of real films by about 2 eV either way. Silica's is 9.9 eV against a measured 8.9 (Afanas'ev and Stesmans, 2000).", "The quick quench leaves defects in some films, such as molecules of water, or silicon with under four anions."], "this_stack": {"electron_barrier_ev": 0.965, "hole_barrier_ev": 2.991, "r2scan_gap_at_one_k_point_ev": 2.002}, "mean_of_all_stacks": {"electron_barrier_ev": 1.272, "hole_barrier_ev": 2.693, "percent_with_a_gap": 100.0}, "partly_crystallised": false, "strongest_bragg_peak_of_the_cations": 0.225, "closest_pair_across_without_hydrogen": {"atoms": "Se–O", "angstrom": 3.0}, "hydrogens_on_no_anion": 0, "oxygens_with_two_or_more_hydrogens": 0, "quench_ps": 13.8, "structure_from_learned_potential": {"lattice_angstrom": [[11.46, 0.0, 0.0], [-5.73, 9.924, 0.0], [0.0, 0.0, 26.69]], "sites_fractional": [["Mo", 0.1606, 0.6565, 0.0552], ["Se", 0.8284, 0.3227, 0.9934], ["Se", 0.8257, 0.3226, 0.1172], ["Mo", 0.3275, 0.99, 0.055], ["Se", 0.9941, 0.6564, 0.9929], ["Se", 0.9934, 0.6576, 0.1164], ["Mo", 0.1615, 0.1563, 0.0558], ["Se", 0.8269, 0.8229, 0.9927], ["Se", 0.8265, 0.8213, 0.1174], ["Mo", 0.3271, 0.4895, 0.0551], ["Se", 0.9928, 0.1547, 0.9955], ["Se", 0.9933, 0.1551, 0.1176], ["Mo", 0.4947, 0.8235, 0.0549], ["Se", 0.1595, 0.489, 0.9935], ["Se", 0.1619, 0.4909, 0.1175], ["Mo", 0.4924, 0.3221, 0.0544], ["Se", 0.1607, 0.9902, 0.9932], ["Se", 0.1602, 0.9886, 0.1173], ["Mo", 0.6603, 0.6564, 0.0548], ["Se", 0.3254, 0.3225, 0.9929], ["Se", 0.3279, 0.3235, 0.1173], ["Mo", 0.825, 0.9874, 0.0559], ["Se", 0.4932, 0.6561, 0.993], ["Se", 0.4943, 0.6568, 0.1169], ["Mo", 0.6604, 0.1559, 0.0551], ["Se", 0.3271, 0.8228, 0.993], ["Se", 0.3284, 0.8238, 0.1164], ["Mo", 0.827, 0.4893, 0.055], ["Se", 0.4942, 0.1558, 0.9928], ["Se", 0.4938, 0.1571, 0.1168], ["Mo", 0.9933, 0.8233, 0.0549], ["Se", 0.6605, 0.4894, 0.9927], ["Se", 0.6581, 0.488, 0.1156], ["Mo", 0.9937, 0.3233, 0.0563], ["Se", 0.6609, 0.9897, 0.9932], ["Se", 0.6597, 0.9898, 0.1175], ["O", 0.1052, 0.6483, 0.441], ["O", 0.8033, 0.8426, 0.568], ["Ta", 0.1652, 0.5894, 0.7814], ["O", 0.2299, 0.799, 0.2289], ["Hf", 0.2297, 0.8061, 0.4829], ["O", 0.5093, 0.0405, 0.6914], ["O", 0.0212, 0.6081, 0.741], ["O", 0.2902, 0.2283, 0.6052], ["O", 0.0439, 0.287, 0.5903], ["O", 0.4864, 0.0538, 0.2516], ["O", 0.568, 0.9065, 0.4789], ["O", 0.0158, 0.5836, 0.2991], ["O", 0.8034, 0.3126, 0.3495], ["O", 0.0933, 0.2971, 0.4369], ["Hf", 0.9154, 0.5397, 0.3685], ["Hf", 0.9542, 0.7983, 0.5522], ["O", 0.0296, 0.4524, 0.3862], ["O", 0.4965, 0.7092, 0.6726], ["O", 0.6879, 0.6897, 0.6473], ["O", 0.1439, 0.6327, 0.8415], ["O", 0.7691, 0.5098, 0.3202], ["O", 0.5714, 0.4524, 0.5932], ["O", 0.7619, 0.9703, 0.6512], ["O", 0.1923, 0.2247, 0.7958], ["O", 0.8718, 0.2921, 0.4691], ["O", 0.9549, 0.7294, 0.8223], ["O", 0.7662, 0.2664, 0.2464], ["O", 0.7069, 0.0794, 0.4116], ["Ta", 0.9439, 0.5097, 0.4964], ["O", 0.2912, 0.4822, 0.3779], ["Hf", 0.6311, 0.1689, 0.3104], ["O", 0.3214, 0.1107, 0.6895], ["O", 0.3344, 0.9995, 0.5925], ["Ta", 0.669, 0.8227, 0.6104], ["Hf", 0.7335, 0.5369, 0.6478], ["O", 0.8076, 0.4263, 0.5441], ["O", 0.8923, 0.2295, 0.6965], ["Ta", 0.0565, 0.9095, 0.3406], ["O", 0.1412, 0.168, 0.518], ["Hf", 0.8334, 0.4711, 0.253], ["O", 0.4046, 0.1838, 0.5202], ["O", 0.6059, 0.6914, 0.4635], ["Hf", 0.3628, 0.3891, 0.7588], ["O", 0.9629, 0.1759, 0.2381], ["O", 0.79, 0.5898, 0.2148], ["O", 0.3331, 0.5271, 0.4866], ["O", 0.3239, 0.4957, 0.6077], ["Hf", 0.1345, 0.0086, 0.6736], ["Hf", 0.0524, 0.2787, 0.8169], ["O", 0.1104, 0.048, 0.3839], ["O", 0.8332, 0.5124, 0.4398], ["O", 0.5236, 0.4148, 0.6866], ["Hf", 0.8403, 0.0271, 0.7236], ["Hf", 0.0672, 0.637, 0.6567], ["O", 0.0338, 0.111, 0.6862], ["Hf", 0.8995, 0.2521, 0.3966], ["O", 0.8496, 0.7219, 0.4891], ["O", 0.5175, 0.891, 0.6142], ["O", 0.0408, 0.6812, 0.5268], ["O", 0.5744, 0.2458, 0.6288], ["O", 0.355, 0.7282, 0.4363], ["Ta", 0.2289, 0.0904, 0.5479], ["O", 0.4761, 0.9816, 0.3414], ["Hf", 0.9525, 0.7549, 0.7511], ["Hf", 0.2182, 0.2652, 0.3842], ["O", 0.9904, 0.5005, 0.209], ["O", 0.5372, 0.233, 0.3647], ["Hf", 0.5186, 0.9019, 0.4017], ["Hf", 0.4563, 0.8434, 0.7079], ["O", 0.619, 0.232, 0.4748], ["Ta", 0.4027, 0.3979, 0.6289], ["Ta", 0.8876, 0.3809, 0.7239], ["O", 0.5167, 0.7076, 0.563], ["O", 0.7057, 0.2976, 0.7372], ["O", 0.0849, 0.9694, 0.5976], ["O", 0.0836, 0.4655, 0.5041], ["O", 0.7697, 0.6102, 0.7198], ["O", 0.534, 0.5619, 0.295], ["Ta", 0.3485, 0.905, 0.2816], ["O", 0.5118, 0.5741, 0.7685], ["O", 0.9363, 0.9298, 0.2973], ["Hf", 0.1935, 0.5214, 0.4351], ["Ta", 0.4661, 0.7047, 0.4943], ["O", 0.2767, 0.3589, 0.6895], ["O", 0.1517, 0.9268, 0.5085], ["Hf", 0.1504, 0.6053, 0.2488], ["Hf", 0.5117, 0.2309, 0.7112], ["O", 0.9768, 0.7463, 0.3722], ["Hf", 0.0262, 0.2572, 0.5161], ["O", 0.9002, 0.6652, 0.6089], ["O", 0.2177, 0.9427, 0.3106], ["Hf", 0.3319, 0.6803, 0.6032], ["O", 0.1087, 0.9686, 0.7562], ["O", 0.3344, 0.7323, 0.2984], ["O", 0.328, 0.7468, 0.7621], ["O", 0.9039, 0.116, 0.789], ["O", 0.9754, 0.3935, 0.787], ["O", 0.6161, 0.1257, 0.5579], ["Hf", 0.7007, 0.1059, 0.4912], ["O", 0.5958, 0.4465, 0.498], ["O", 0.8461, 0.8552, 0.7371], ["Hf", 0.5489, 0.4153, 0.3299], ["Hf", 0.6022, 0.3093, 0.5458], ["O", 0.4452, 0.2763, 0.7711], ["O", 0.7334, 0.0591, 0.3053], ["O", 0.2261, 0.4558, 0.7888], ["Hf", 0.6426, 0.7064, 0.7232], ["O", 0.6374, 0.8841, 0.7414], ["O", 0.6182, 0.5201, 0.3932], ["O", 0.8514, 0.0932, 0.5194], ["O", 0.0472, 0.2877, 0.888], ["O", 0.5382, 0.7707, 0.3629], ["O", 0.1348, 0.5916, 0.598], ["O", 0.5964, 0.323, 0.2688], ["O", 0.3699, 0.9699, 0.4391], ["O", 0.8656, 0.4701, 0.6646], ["O", 0.2467, 0.498, 0.2659], ["O", 0.3393, 0.2519, 0.4305], ["O", 0.0656, 0.8095, 0.6828], ["O", 0.3446, 0.3085, 0.3282], ["Hf", 0.0836, 0.3048, 0.6599], ["O", 0.3293, 0.7564, 0.5324], ["O", 0.2821, 0.7563, 0.664], ["Hf", 0.4546, 0.1725, 0.4339], ["O", 0.0874, 0.4707, 0.6896], ["Ta", 0.6924, 0.5864, 0.4567], ["O", 0.0061, 0.1963, 0.3465], ["Ta", 0.5008, 0.051, 0.616], ["Hf", 0.4095, 0.6097, 0.3243], ["Ta", 0.9021, 0.082, 0.2935], ["H", 0.2134, 0.4042, 0.2585], ["H", 0.5375, 0.2698, 0.2419], ["H", 0.7243, 0.6106, 0.228], ["H", 0.8318, 0.2407, 0.2362], ["H", 0.164, 0.1312, 0.7872], ["H", 0.0033, 0.6951, 0.8413], ["H", 0.0254, 0.2428, 0.9198], ["H", 0.1932, 0.9774, 0.7668]]}, "structure_after_r2scan": {"lattice_angstrom": [[11.46, 0.0, 0.0], [-5.73, 9.924, 0.0], [0.0, 0.0, 26.69]], "sites_fractional": [["Mo", 0.1513, 0.6368, 0.0537], ["Se", 0.8189, 0.303, 0.9918], ["Se", 0.8172, 0.3034, 0.1164], ["Mo", 0.3179, 0.9693, 0.0535], ["Se", 0.9846, 0.6366, 0.9911], ["Se", 0.9845, 0.6383, 0.1152], ["Mo", 0.1519, 0.136, 0.054], ["Se", 0.8169, 0.8028, 0.9913], ["Se", 0.8174, 0.8019, 0.1162], ["Mo", 0.3179, 0.4695, 0.0538], ["Se", 0.9834, 0.1351, 0.9934], ["Se", 0.9845, 0.1353, 0.1163], ["Mo", 0.4848, 0.803, 0.0535], ["Se", 0.151, 0.4698, 0.992], ["Se", 0.1532, 0.4713, 0.1165], ["Mo", 0.4835, 0.3021, 0.053], ["Se", 0.1516, 0.97, 0.9913], ["Se", 0.1513, 0.969, 0.1161], ["Mo", 0.651, 0.6356, 0.0536], ["Se", 0.3167, 0.3027, 0.9911], ["Se", 0.3184, 0.3028, 0.1161], ["Mo", 0.8162, 0.9681, 0.0543], ["Se", 0.4842, 0.6358, 0.9914], ["Se", 0.4848, 0.6364, 0.116], ["Mo", 0.6516, 0.1364, 0.0539], ["Se", 0.3178, 0.8026, 0.9911], ["Se", 0.3189, 0.8033, 0.1155], ["Mo", 0.8178, 0.4697, 0.0536], ["Se", 0.4849, 0.1355, 0.9912], ["Se", 0.4842, 0.1365, 0.1158], ["Mo", 0.9843, 0.8037, 0.0533], ["Se", 0.6511, 0.4693, 0.991], ["Se", 0.6488, 0.4671, 0.1151], ["Mo", 0.9848, 0.3039, 0.0547], ["Se", 0.6514, 0.9699, 0.9915], ["Se", 0.6503, 0.9693, 0.1164], ["O", 0.1096, 0.6539, 0.4425], ["O", 0.8069, 0.8483, 0.5693], ["Ta", 0.1691, 0.5956, 0.7817], ["O", 0.2371, 0.8001, 0.2286], ["Hf", 0.2333, 0.8132, 0.4834], ["O", 0.5105, 0.0462, 0.6924], ["O", 0.0256, 0.6139, 0.7409], ["O", 0.2922, 0.2357, 0.6044], ["O", 0.0491, 0.2931, 0.5907], ["O", 0.4874, 0.0572, 0.2531], ["O", 0.5713, 0.912, 0.4797], ["O", 0.0172, 0.5853, 0.3], ["O", 0.8033, 0.3177, 0.3513], ["O", 0.0949, 0.3018, 0.4377], ["Hf", 0.9147, 0.5424, 0.368], ["Hf", 0.9572, 0.8051, 0.5526], ["O", 0.0299, 0.4572, 0.3879], ["O", 0.5022, 0.717, 0.6726], ["O", 0.6907, 0.6942, 0.6474], ["O", 0.1482, 0.6393, 0.8416], ["O", 0.7691, 0.5116, 0.3196], ["O", 0.5746, 0.4575, 0.5936], ["O", 0.7636, 0.9759, 0.652], ["O", 0.1939, 0.23, 0.7947], ["O", 0.8731, 0.2954, 0.4696], ["O", 0.9551, 0.7295, 0.8214], ["O", 0.7676, 0.2696, 0.2479], ["O", 0.7088, 0.0838, 0.4123], ["Ta", 0.9465, 0.5155, 0.4972], ["O", 0.2932, 0.4878, 0.379], ["Hf", 0.6311, 0.1723, 0.311], ["O", 0.3249, 0.1199, 0.6883], ["O", 0.337, 0.0068, 0.5924], ["Ta", 0.6711, 0.828, 0.6112], ["Hf", 0.7377, 0.5426, 0.648], ["O", 0.8096, 0.4307, 0.5452], ["O", 0.8957, 0.236, 0.6963], ["Ta", 0.0557, 0.9129, 0.3416], ["O", 0.1394, 0.1695, 0.518], ["Hf", 0.8355, 0.475, 0.2524], ["O", 0.4073, 0.1905, 0.5202], ["O", 0.6074, 0.695, 0.4633], ["Hf", 0.366, 0.3953, 0.7592], ["O", 0.9596, 0.1823, 0.2382], ["O", 0.7913, 0.5916, 0.2141], ["O", 0.3344, 0.5337, 0.4881], ["O", 0.3288, 0.5035, 0.6088], ["Hf", 0.1378, 0.0144, 0.6741], ["Hf", 0.0557, 0.2844, 0.8173], ["O", 0.1131, 0.0525, 0.3848], ["O", 0.8369, 0.5194, 0.4409], ["O", 0.5269, 0.42, 0.687], ["Hf", 0.8437, 0.0328, 0.7241], ["Hf", 0.0715, 0.6431, 0.6564], ["O", 0.0373, 0.1163, 0.6866], ["Hf", 0.9018, 0.2571, 0.3968], ["O", 0.8513, 0.728, 0.4899], ["O", 0.5199, 0.8976, 0.6155], ["O", 0.0423, 0.6863, 0.5276], ["O", 0.5778, 0.2521, 0.6297], ["O", 0.3579, 0.7344, 0.437], ["Ta", 0.2318, 0.0967, 0.5481], ["O", 0.4771, 0.9858, 0.3422], ["Hf", 0.9567, 0.7607, 0.7509], ["Hf", 0.2196, 0.2689, 0.3849], ["O", 0.9932, 0.503, 0.21], ["O", 0.5381, 0.2376, 0.365], ["Hf", 0.5215, 0.9081, 0.4019], ["Hf", 0.461, 0.8503, 0.708], ["O", 0.6211, 0.2381, 0.4751], ["Ta", 0.406, 0.4037, 0.6296], ["Ta", 0.8922, 0.3876, 0.7243], ["O", 0.5202, 0.7152, 0.5633], ["O", 0.7102, 0.3055, 0.7378], ["O", 0.089, 0.9752, 0.5983], ["O", 0.084, 0.4687, 0.5048], ["O", 0.7744, 0.6172, 0.7196], ["O", 0.535, 0.5674, 0.2961], ["Ta", 0.3479, 0.9079, 0.2825], ["O", 0.5161, 0.5808, 0.7678], ["O", 0.9406, 0.9389, 0.2981], ["Hf", 0.1957, 0.5267, 0.436], ["Ta", 0.4701, 0.7112, 0.4943], ["O", 0.2795, 0.3637, 0.6902], ["O", 0.1538, 0.9322, 0.509], ["Hf", 0.1526, 0.6075, 0.2492], ["Hf", 0.5154, 0.2369, 0.7121], ["O", 0.9735, 0.7487, 0.3728], ["Hf", 0.0265, 0.2607, 0.5167], ["O", 0.9036, 0.6726, 0.6093], ["O", 0.2147, 0.9427, 0.3102], ["Hf", 0.3349, 0.6869, 0.603], ["O", 0.1142, 0.9739, 0.7567], ["O", 0.3305, 0.7356, 0.3027], ["O", 0.3317, 0.7527, 0.7616], ["O", 0.9074, 0.124, 0.7886], ["O", 0.9803, 0.4005, 0.7871], ["O", 0.617, 0.1318, 0.5583], ["Hf", 0.702, 0.1118, 0.4917], ["O", 0.5984, 0.4525, 0.4981], ["O", 0.8519, 0.8626, 0.7371], ["Hf", 0.551, 0.4205, 0.329], ["Hf", 0.604, 0.3156, 0.5463], ["O", 0.4465, 0.2807, 0.7713], ["O", 0.7354, 0.0643, 0.3083], ["O", 0.2302, 0.4621, 0.7888], ["Hf", 0.6476, 0.7133, 0.7232], ["O", 0.6415, 0.891, 0.7418], ["O", 0.6212, 0.5229, 0.3934], ["O", 0.8505, 0.0985, 0.5218], ["O", 0.0485, 0.2869, 0.8881], ["O", 0.5407, 0.7753, 0.3643], ["O", 0.138, 0.5962, 0.598], ["O", 0.5958, 0.326, 0.2684], ["O", 0.3735, 0.977, 0.4398], ["O", 0.8707, 0.4772, 0.6651], ["O", 0.2544, 0.5055, 0.2656], ["O", 0.3409, 0.2584, 0.4317], ["O", 0.069, 0.8148, 0.6831], ["O", 0.3458, 0.3127, 0.3291], ["Hf", 0.0865, 0.3101, 0.6604], ["O", 0.3325, 0.7648, 0.5329], ["O", 0.2854, 0.7615, 0.664], ["Hf", 0.4568, 0.1796, 0.4343], ["O", 0.0922, 0.4764, 0.69], ["Ta", 0.696, 0.5913, 0.4565], ["O", 0.0088, 0.2035, 0.3463], ["Ta", 0.503, 0.0577, 0.6165], ["Hf", 0.4105, 0.6151, 0.3255], ["Ta", 0.9034, 0.0878, 0.2936], ["H", 0.2313, 0.4159, 0.2551], ["H", 0.5379, 0.2739, 0.241], ["H", 0.7243, 0.6158, 0.2224], ["H", 0.8321, 0.2431, 0.2365], ["H", 0.1665, 0.1363, 0.7867], ["H", 0.0013, 0.6989, 0.8434], ["H", 0.0108, 0.2303, 0.9173], ["H", 0.1976, 0.9823, 0.7688]]}, "definitions": "The barrier for holes is the channel's valence edge less the insulator's, and that for electrons is the insulator's conduction edge less the channel's. By our own rule, the glass's valence edge passes over one filled level for every 20 anions, which in oxides usually puts it 0.2 to 0.7 eV under the highest, and with nitrogen can put it further. Its conduction edge passes over up to as many empty levels that are spread over fewer than ten atoms.", "run_times": ["r²SCAN and HSE06 on the channel in our DFT code, 2 runs (3 to 12 atoms): 10 to 58 s each on 16 vCPUs (AMD EPYC).", "melt, quench and vibrations of the glass with PET-MAD, 6 runs (104 atoms): 1,465 to 3,469 s each on 4 vCPUs (AMD EPYC, Intel Xeon).", "r²SCAN relaxation of the glass in our DFT code, 6 runs (104 atoms): 164 to 480 s each on 16 vCPUs (AMD EPYC).", "levels of the glass in our DFT code, once with HSE06 and twice with dielectric-dependent PBE0, 6 runs (104 atoms): 425 to 805 s each on 16 vCPUs (AMD EPYC, Intel Xeon).", "melt and quench of the film with PET-MAD, 16 runs (138 atoms): 1,386 to 2,705 s each on 4 vCPUs (AMD EPYC, Intel Xeon).", "relaxation of the sheet on the film with PET-MAD and D3, 16 runs (174 atoms): 531 to 1,903 s each on 4 vCPUs (AMD EPYC).", "r²SCAN+rVV10 relaxation of the stack in our DFT code, 16 runs (174 atoms): 108 to 209 s each on 16 vCPUs (AMD EPYC, Intel Xeon)."]}